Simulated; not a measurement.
{"material": "amorphous SiO₂/largely crystalline HfO₂ with an oxide layer of 50% Gd and 50% Y", "family": "dipole layers between amorphous silica and largely crystalline hafnia", "design": {"dopant": "Y", "codopant": "Gd", "share": 50}, "added_cations_1e14_per_cm2": {"Gd": 3.63, "Y": 3.63}, "method": "Learned potentials made this structure. NEP89 quenched the two films, and PET-MAD relaxed them, and then, with every mass set to 25 u, melted the middle of the stack at 5000 K, held it at 3200 K for 4.5 ps, cooled it to 1400 K in 9 ps and then to 100 K, and relaxed it. r²SCAN in VASP at 420 eV (PAW, Γ point, dipole correction) then relaxed it for up to 12 steps, towards 0.12 eV/Å. Atoms tagged 0 stayed where the potentials put them, and those tagged 2 moved as one body. A threshold shift is the vacuum step of a blank, which is the same stack with a layer of HfO₂, less this stack's. The learned potential is poor for open 4f shells, so it melted Y in place of Gd, and only the DFT relaxation tells the two apart. There Gd is trivalent, with its 4f electrons held in the core, so their levels are left out of the gap. Our DFT code has no PAW file of Eu, Gd or Yb with 4f in the core, so VASP calculated these cells. The undoped ones are our DFT code's.", "check_against_measurements": "This method missed its check: for six elements, differences between mean shifts were 0.32 V off, where 0.25 was allowed and predicting no change gives 0.44. That supports a large change's direction, and not its size. The other quantities are unchecked. Measured with Gd alone, in other stacks: about −0.35 V from a cap of unknown dose, though +0.11 V without the gate's silicon overlayer (Caraveo-Frescas et al., Applied Physics Letters, 2012). Measured with Y alone, in other stacks: −0.14 V for 0.1 nm of its oxide, and −0.22 V for 0.7 nm (Zheng et al., IEEE Transactions on Electron Devices, 2022).", "limits": "There is no silicon channel, gate metal or fixed charge, and the layer was put at the interface by hand. The potentials have no explicit long-range electrostatics. PET-MAD's energies favour large dipoles more than r²SCAN's do, so it probably exaggerates differences between layers. The slab's free faces can set its gap. The melt's height is fixed by an assumed volume for each oxide, which the added thickness mostly repeats.", "note": "This is one small glass. Its step scatters from glass to glass by 0.6 to 1.2 V, depending on the layer, so only the mean of many is a prediction. A state's shares are of its weight inside VASP's PAW spheres, and another division would give other shares.", "zero_of_the_shifts": "The blank only adds HfO₂ to HfO₂, which should shift nothing, yet its vacuum step lies 0.26 ± 0.05 V from that of the stack with no layer, for an unknown cause. So the zero of these shifts is unsure by about that much, and those from the blank were mostly more negative than the measured ones.", "threshold_shift_of_all_cells_V": {"mean": -0.5, "standard_error": 0.072, "cells": 128, "mean_from_the_stack_with_no_layer": -0.236}, "r2SCAN": {"vacuum_step_hafnia_less_silica_eV": -1.271, "slab_gap_eV": 4.311, "highest_filled_state_shares": {"Si": 0.0, "O": 0.92, "Hf": 0.06, "Gd": 0.01, "Y": 0.01}, "lowest_empty_state_shares": {"Si": 0.0, "O": 0.14, "Hf": 0.86, "Gd": 0.0, "Y": 0.0}, "threshold_shift_V": 0.03, "largest_force_left_eV_per_angstrom": 0.271, "dopants": {"Gd": {"effective_coordination_number": 4.98, "oxygen_bond_angstrom": 2.266, "share_of_its_oxygens_on_Si": 0.65, "share_of_its_oxygens_on_Hf": 0.55}, "Y": {"effective_coordination_number": 5.02, "oxygen_bond_angstrom": 2.259, "share_of_its_oxygens_on_Si": 0.57, "share_of_its_oxygens_on_Hf": 0.62}}, "Si_O_Si_bridges": 37, "oxygens_on_one_Si": 22, "O_O_bonds": 0}, "structure_from_the_learned_potentials": {"cell_angstrom": [10.5, 10.5, 29.0], "elements": "Si Si O O O O Si Si O Si Si Si O O Si O O O O O Si Si Si O Si Si O O Si Si O Si O O O O O Si Si O O O O O O O O O O O Si O Si O O O Si O O O Si O O O O O O O O Si Si O O O O O Hf Hf Hf O O O Hf O O O O O Hf O Hf O Hf O O O O Hf O O Hf O Hf Hf Hf O O Hf Hf O Hf O O O O O Hf O O O O O Hf Hf Hf O Hf O Hf O O O O O O Hf O O O O O Hf O Hf O Gd O Gd O O O Gd O O Y Gd O O Y O O Y O Y", "tags": "11101110100010000010101010011111000100001110011001001010010111100110010111211111121212222121212112221222111211222212111221212112221111222222112111111111111111111111", "positions_angstrom": [[1.519, 0.428, 11.837], [7.961, 1.174, 9.003], [2.194, 5.786, 9.461], [2.651, 1.291, 7.052], [1.905, 9.786, 12.934], [8.208, 10.435, 12.503], [3.376, 2.95, 12.216], [8.625, 1.405, 5.942], [5.366, 10.183, 13.57], [2.862, 2.906, 6.982], [1.826, 6.92, 8.335], [10.411, 3.842, 5.892], [5.628, 1.963, 15.193], [6.499, 3.457, 7.215], [7.624, 4.631, 7.26], [4.256, 3.054, 6.061], [7.015, 5.874, 6.436], [8.949, 10.359, 5.52], [4.798, 2.248, 12.755], [7.37, 8.236, 5.394], [9.014, 1.068, 11.747], [3.783, 0.12, 7.089], [2.589, 4.25, 9.779], [3.461, 9.398, 6.058], [4.825, 1.117, 14.059], [7.291, 8.768, 8.6], [8.755, 1.414, 7.585], [5.98, 4.637, 13.436], [10.291, 8.041, 16.846], [8.026, 6.1, 10.008], [8.431, 2.615, 12.008], [1.824, 5.298, 13.458], [2.096, 7.242, 5.189], [6.136, 8.044, 7.71], [7.091, 1.838, 5.456], [0.778, 3.406, 16.001], [9.135, 4.276, 6.805], [0.604, 6.722, 5.676], [6.324, 7.329, 6.246], [3.176, 3.6, 8.44], [2.551, 1.641, 11.984], [0.084, 1.112, 12.204], [6.973, 2.282, 9.621], [7.843, 4.937, 8.823], [9.776, 2.42, 5.31], [7.554, 7.658, 9.797], [1.593, 8.343, 9.029], [1.421, 3.504, 6.475], [3.222, 7.095, 7.512], [9.507, 5.924, 10.525], [3.409, 7.758, 6.034], [8.639, 8.682, 7.641], [6.814, 5.966, 12.94], [4.869, 7.239, 5.525], [3.661, 8.698, 10.76], [10.0, 7.893, 5.411], [8.78, 8.806, 5.992], [1.695, 10.45, 10.32], [7.026, 10.352, 8.848], [7.047, 5.48, 11.279], [2.103, 4.337, 16.102], [1.881, 5.596, 15.074], [1.334, 3.557, 10.458], [5.224, 0.85, 6.865], [3.758, 9.966, 8.55], [9.159, 8.513, 18.036], [3.861, 3.831, 10.893], [0.204, 5.249, 5.056], [0.657, 6.54, 7.293], [2.722, 9.352, 9.663], [5.748, 2.313, 6.343], [9.104, 0.89, 10.128], [2.202, 5.167, 17.489], [3.666, 3.33, 19.702], [7.907, 2.57, 23.939], [6.3, 2.588, 20.337], [5.4, 4.361, 19.71], [2.35, 4.692, 19.404], [5.028, 7.743, 19.79], [1.048, 7.804, 17.878], [7.832, 9.513, 15.77], [2.657, 6.075, 23.933], [5.684, 0.77, 19.79], [10.348, 2.573, 23.882], [9.472, 4.248, 17.665], [7.909, 6.069, 23.934], [2.65, 9.574, 23.936], [10.302, 7.826, 21.925], [9.053, 7.822, 23.512], [9.511, 6.738, 16.304], [6.466, 9.57, 22.412], [1.208, 6.161, 20.301], [9.054, 0.819, 23.514], [8.868, 2.397, 19.186], [7.58, 4.317, 22.122], [2.027, 1.702, 17.799], [10.482, 0.284, 17.991], [3.8, 0.821, 23.512], [5.053, 0.82, 21.927], [7.582, 0.818, 22.126], [9.323, 4.272, 19.801], [5.053, 7.819, 21.925], [3.801, 7.823, 23.509], [3.803, 4.322, 23.514], [7.558, 2.97, 17.627], [6.234, 9.442, 20.283], [9.108, 6.33, 19.589], [1.217, 6.075, 22.406], [2.054, 9.746, 15.0], [6.261, 6.15, 20.376], [6.467, 6.069, 22.411], [7.581, 7.821, 22.124], [5.053, 4.32, 21.929], [10.304, 0.821, 21.926], [7.422, 4.395, 16.052], [10.35, 6.074, 23.879], [8.503, 10.455, 17.291], [3.368, 8.53, 19.061], [3.966, 0.612, 18.977], [2.331, 7.825, 22.118], [2.332, 0.824, 22.12], [1.032, 9.45, 20.244], [6.466, 2.567, 22.412], [5.46, 4.256, 15.469], [1.214, 9.574, 22.407], [6.84, 0.873, 18.07], [0.114, 2.338, 17.766], [10.345, 9.574, 23.881], [1.217, 2.573, 22.409], [2.656, 2.574, 23.938], [4.899, 5.99, 15.97], [2.871, 9.795, 16.848], [5.846, 7.647, 17.978], [5.502, 3.347, 17.596], [5.092, 9.57, 23.879], [9.054, 4.318, 23.509], [5.098, 2.57, 23.886], [5.099, 6.074, 23.885], [7.902, 9.57, 23.944], [2.332, 4.323, 22.122], [4.004, 5.915, 19.301], [0.07, 7.72, 19.761], [10.303, 4.319, 21.924], [2.095, 10.207, 18.634], [5.97, 7.354, 12.946], [4.017, 1.661, 16.934], [8.181, 6.158, 13.739], [10.07, 4.107, 11.41], [0.705, 3.446, 19.527], [2.724, 3.93, 13.281], [0.25, 9.063, 15.688], [7.7, 6.516, 17.85], [2.407, 6.441, 12.558], [7.345, 4.544, 18.916], [7.251, 9.082, 13.789], [6.367, 3.267, 11.339], [3.48, 3.547, 15.849], [0.262, 4.834, 13.298], [9.478, 4.871, 15.265], [3.35, 0.9, 14.755], [8.908, 1.805, 16.537], [3.798, 8.067, 12.72], [3.144, 8.186, 14.878], [3.567, 7.37, 17.004]]}, "structure_after_r2SCAN": {"cell_angstrom": [10.5, 10.5, 29.0], "elements": "Si Si O O O O Si Si O Si Si Si O O Si O O O O O Si Si Si O Si Si O O Si Si O Si O O O O O Si Si O O O O O O O O O O O Si O Si O O O Si O O O Si O O O O O O O O Si Si O O O O O Hf Hf Hf O O O Hf O O O O O Hf O Hf O Hf O O O O Hf O O Hf O Hf Hf Hf O O Hf Hf O Hf O O O O O Hf O O O O O Hf Hf Hf O Hf O Hf O O O O O O Hf O O O O O Hf O Hf O Gd O Gd O O O Gd O O Y Gd O O Y O O Y O Y", "tags": "11101110100010000010101010011111000100001110011001001010010111100110010111211111121212222121212112221222111211222212111221212112221111222222112111111111111111111111", "positions_angstrom": [[1.731, 0.574, 11.849], [8.003, 1.15, 9.011], [2.21, 5.799, 9.443], [2.651, 1.291, 7.052], [2.166, 10.018, 13.017], [8.45, 10.63, 12.531], [3.566, 3.103, 12.194], [8.625, 1.405, 5.942], [5.655, 10.504, 13.615], [2.862, 2.906, 6.982], [1.826, 6.92, 8.335], [10.411, 3.842, 5.892], [5.973, 2.344, 15.127], [6.499, 3.457, 7.215], [7.624, 4.631, 7.26], [4.256, 3.054, 6.061], [7.015, 5.874, 6.436], [8.949, 10.359, 5.52], [5.042, 2.478, 12.683], [7.37, 8.236, 5.394], [9.227, 1.223, 11.688], [3.783, 0.12, 7.089], [2.644, 4.287, 9.79], [3.461, 9.398, 6.058], [5.138, 1.47, 14.044], [7.291, 8.768, 8.6], [8.755, 1.414, 7.585], [6.199, 4.945, 13.544], [10.697, 8.49, 16.864], [8.133, 6.165, 9.943], [8.627, 2.766, 11.901], [2.196, 5.504, 13.487], [2.096, 7.242, 5.189], [6.136, 8.044, 7.71], [7.091, 1.838, 5.456], [1.223, 3.816, 16.126], [9.135, 4.276, 6.805], [0.604, 6.722, 5.676], [6.324, 7.329, 6.246], [3.176, 3.6, 8.44], [2.813, 1.755, 11.911], [0.294, 1.283, 12.145], [7.036, 2.284, 9.595], [7.843, 4.937, 8.823], [9.776, 2.42, 5.31], [7.572, 7.684, 9.783], [1.64, 8.336, 9.074], [1.421, 3.504, 6.475], [3.222, 7.095, 7.512], [9.652, 6.067, 10.348], [3.409, 7.758, 6.034], [8.639, 8.682, 7.641], [7.125, 6.168, 12.972], [4.869, 7.239, 5.525], [3.782, 8.74, 10.779], [10.0, 7.893, 5.411], [8.78, 8.806, 5.992], [1.805, 10.47, 10.37], [7.026, 10.352, 8.848], [7.276, 5.619, 11.317], [2.544, 4.751, 16.188], [2.314, 5.915, 15.073], [1.416, 3.64, 10.568], [5.224, 0.85, 6.865], [3.758, 9.966, 8.55], [9.598, 9.026, 18.058], [3.967, 3.979, 10.842], [0.204, 5.249, 5.056], [0.657, 6.54, 7.293], [2.781, 9.342, 9.699], [5.748, 2.313, 6.343], [9.187, 0.886, 10.093], [2.664, 5.641, 17.537], [4.137, 3.918, 19.803], [8.377, 3.183, 23.943], [6.774, 3.177, 20.355], [5.853, 4.935, 19.76], [2.813, 5.252, 19.469], [5.46, 8.355, 19.824], [1.45, 8.219, 17.886], [8.213, 9.978, 15.822], [3.127, 6.687, 23.936], [6.172, 1.345, 19.82], [10.819, 3.185, 23.886], [9.951, 4.775, 17.749], [8.379, 6.681, 23.938], [3.12, 10.186, 23.94], [10.772, 8.438, 21.929], [9.524, 8.434, 23.515], [9.87, 7.225, 16.284], [6.937, 10.182, 22.415], [1.688, 6.758, 20.32], [9.524, 1.432, 23.518], [9.347, 2.961, 19.3], [8.05, 4.929, 22.126], [2.493, 2.249, 18.006], [10.943, 0.795, 18.057], [4.271, 1.434, 23.516], [5.523, 1.432, 21.931], [8.052, 1.43, 22.129], [9.785, 4.854, 19.833], [5.523, 8.432, 21.929], [4.271, 8.435, 23.512], [4.273, 4.934, 23.517], [8.021, 3.443, 17.749], [6.687, 10.024, 20.321], [9.559, 6.886, 19.64], [1.687, 6.687, 22.409], [2.464, 10.108, 15.048], [6.705, 6.765, 20.364], [6.937, 6.681, 22.414], [8.051, 8.434, 22.127], [5.523, 4.933, 21.932], [10.774, 1.434, 21.93], [7.865, 4.726, 16.101], [10.82, 6.686, 23.883], [8.987, 10.96, 17.279], [3.77, 9.052, 19.103], [4.469, 1.096, 19.038], [2.801, 8.438, 22.121], [2.802, 1.437, 22.124], [1.478, 9.996, 20.268], [6.936, 3.18, 22.416], [5.899, 4.627, 15.591], [1.684, 10.187, 22.41], [7.385, 1.358, 18.151], [0.578, 2.838, 17.905], [10.815, 10.187, 23.885], [1.688, 3.186, 22.412], [3.126, 3.186, 23.941], [5.446, 6.38, 16.168], [3.242, 10.349, 16.889], [6.234, 8.287, 18.005], [5.964, 3.708, 17.647], [5.562, 10.182, 23.883], [9.524, 4.931, 23.513], [5.568, 3.182, 23.889], [5.57, 6.686, 23.889], [8.372, 10.183, 23.948], [2.802, 4.936, 22.126], [4.467, 6.486, 19.274], [0.511, 8.271, 19.765], [10.774, 4.932, 21.927], [2.557, 10.746, 18.712], [6.364, 7.612, 12.998], [4.436, 2.016, 16.938], [8.57, 6.182, 13.658], [10.199, 4.407, 11.543], [1.177, 4.025, 19.619], [2.948, 4.051, 13.307], [0.634, 9.564, 15.74], [8.073, 7.073, 17.89], [2.862, 6.6, 12.582], [7.776, 5.089, 18.94], [7.516, 9.426, 13.902], [6.547, 3.442, 11.24], [3.922, 3.971, 15.931], [0.612, 5.154, 13.364], [9.886, 5.249, 15.363], [3.656, 1.287, 14.728], [9.39, 2.329, 16.638], [4.13, 8.292, 12.765], [3.543, 8.544, 14.966], [4.04, 7.794, 17.11]]}, "run_times": ["melt and quench of 2 cells with the learned potential PET-MAD, 64 runs (164 atoms): 1,919 to 4,267 s each on 4 vCPUs (AMD EPYC, Intel Xeon).", "r²SCAN relaxation in VASP, 128 runs (164 atoms): 941 to 3,904 s each on 16 vCPUs (AMD EPYC, Intel Xeon).", "HSE06 single point in VASP, 4 runs (164 atoms): 1,253 to 2,311 s each on 16 vCPUs (AMD EPYC, Intel Xeon)."]}